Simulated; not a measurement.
{"formula": "Fe3(PO4)2(OH)3", "space_group": "Pbcn", "property": "relaxed structure and formation energy", "method": {"name": "r²SCAN+U (U = 2.5 eV on Fe)", "program": "dft", "known_error": "On oxides and halides with a U in our tests, it missed measured formation enthalpies by 0.03 eV per atom and volumes by 1% on average. Its competing phases and elements may have used any of our builds. Put on one zero, their energies agreed within 0.13 meV per atom in nine of ten, but about one magnetic run in fifty ended in another state."}, "notes": ["A learned potential took the relaxation's first steps, and DFT finished it. No distortion of lower symmetry was looked for, except any that an order of spins or orbitals brings, so the crystal may be unstable against one.", "The hull is built from a list of measured and predicted phases of these elements, in the same method. Most of those were relaxed by a learned potential and then loosely by DFT, which in a few left the potential's cell as it was.", "The energies of the metals with a U, and of O₂, F₂ and Cl₂, each have a shift that is fitted to measured formation enthalpies.", "A label such as Fe1 counts that element's sites, in the structure's order.", "The formation energy is relative to Fe's fitted energy, H₂ molecules, black P (measured enthalpies usually start from red P or else from white P, which lies higher) and O₂'s fitted energy.", "Our list of phases has no other structure of this formula, so none was compared.", "Its gap is called direct or indirect in the zone of the magnetic cell, which is twice as large as the crystal's primitive cell and folds its bands.", "In our tests on oxides, the gap in r²SCAN with a U missed measured ones by 0.5 eV on average, and was about as often too wide as too narrow.", "r²SCAN+U can choose the wrong magnetic order, or give one to a crystal that really has none."], "structure": {"cell": {"a": 8.056, "b": 9.541, "c": 9.746}, "sites": [["Fe", "4a", 0, 0, 0], ["Fe", "8d", 0.1374, 0.4511, 0.1134], ["H", "4c", 0, 0.6521, 0.25], ["H", "8d", 0.1541, 0.1273, 0.1898], ["P", "8d", 0.2139, 0.2905, 0.395], ["O", "4c", 0, 0.5506, 0.25], ["O", "8d", 0.0864, 0.3874, 0.4706], ["O", "8d", 0.1097, 0.1586, 0.9121], ["O", "8d", 0.1508, 0.03, 0.1557], ["O", "8d", 0.1682, 0.2888, 0.2411], ["O", "8d", 0.2015, 0.1402, 0.4547]], "relaxed_in": "r²SCAN+U (U = 2.5 eV on Fe)", "before_relaxation": {"source": "a calculated one from the Materials Project", "space_group": "Pbcn", "cell": {"a": 8.137, "b": 9.619, "c": 9.899}, "sites": [["Fe", "4a", 0, 0, 0], ["Fe", "8d", 0.137, 0.4507, 0.1124], ["H", "4c", 0, 0.6527, 0.25], ["H", "8d", 0.1555, 0.1298, 0.1894], ["P", "8d", 0.2142, 0.2913, 0.395], ["O", "4c", 0, 0.551, 0.25], ["O", "8d", 0.0861, 0.3878, 0.4699], ["O", "8d", 0.1102, 0.1569, 0.9109], ["O", "8d", 0.1516, 0.0322, 0.1545], ["O", "8d", 0.168, 0.2884, 0.2425], ["O", "8d", 0.2025, 0.1416, 0.4566]]}}, "values": {"formation_energy_eV_per_atom": -1.869, "energy_above_hull_meV_per_atom": 28, "band_gap_eV": 2.45, "gap_is_direct": true, "least_direct_gap_eV": 2.45, "density_g_per_cm3": 3.62, "volume_Å3_per_atom": 9.86, "magnetic_order": "antiferromagnetic", "kind_of_order_is_decided_in_this_method": true, "net_moment_μB_per_formula_unit": 0.0, "dimensions_of_bonding": 3, "is_polar": false, "nearest_neighbours_Å": {"H–O": 0.97, "P–O": 1.51, "Fe–O": 1.91}, "neighbours": {"Fe1 and Fe2": "6 O at 1.91 to 2.20 Å [FeO₆ octahedron, uneven bonds, angles 77 to 103°]", "H1": "1 O at 0.97 Å, facing 2 O at 2.56 Å (O–H···O 135°)", "H2": "1 O at 0.99 Å, facing 1 O at 1.62 Å (O–H···O 177°)", "P": "4 O at 1.51 to 1.57 Å", "O1 and O4": "1 H at 0.97 to 0.99 Å and 2 Fe at 1.91 to 1.97 Å (Fe–O–Fe 109 to 123°)", "O2 and O6": "1 P at 1.55 to 1.57 Å and 2 Fe at 2.07 to 2.20 Å", "O3 and O5": "1 P at 1.51 to 1.54 Å and 1 Fe at 1.95 to 2.00 Å (P–O–Fe 129 to 136°)"}, "shortest_distances_of_other_pairs_Å": {"Fe–Fe": 3.16}, "lowest_mixture_of_other_formulas": [{"formula": "Fe4(PO4)3(OH)3", "space_group": "C2/c", "share_of_atoms": 0.789, "formation_energy_eV_per_atom": -1.977, "structure_is_from": "the Materials Project"}, {"formula": "FePO4·2H2O", "space_group": "Pbca", "share_of_atoms": 0.126, "formation_energy_eV_per_atom": -1.667, "structure_is_from": "the Materials Project"}, {"formula": "FeO(OH)", "space_group": "Pnma", "share_of_atoms": 0.084, "formation_energy_eV_per_atom": -1.488, "structure_is_from": "the Materials Project"}], "energy_above_that_mixture_meV_per_atom": 28}, "measured": ["Measured: density 3.31 g/cm³ (kryzhanovskite).", "Measured: density 3.35 g/cm³ (kryzhanovskite, calculated from X-ray cell).", "Measured: volume 9.81 Å³/atom (diffraction)."], "notes_on_the_results": {"notes": ["Through its 6 O, Fe1 shares edges with 2 Fe, and corners with 4 P. Through its 6 O, Fe2 shares edges with 2 Fe, and corners with 1 Fe (Fe–O–Fe 123°) and 4 P. Through its 4 O, P shares corners with 6 Fe.", "The relaxed crystal is itself among the listed phases, one from the Materials Project, and the Materials Project or the COD lists a sample in its space group.", "Occupations of the d shells' natural orbitals, out of 1 for each spin, with U = 2.5 eV on Fe: Fe1, majority 1.00 × 2, 0.99 × 3 and minority 0.27, 0.20, 0.11, 0.08, 0.05; Fe2, majority 1.00 × 3, 0.99 × 2 and minority 0.26, 0.22, 0.11, 0.09, 0.05."]}, "run_times": {"relaxation_and_ground_state": ["The learned potential PET-OMat, first guess at the structure, which DFT may not use (76 atoms): 11 s on 4 vCPUs (Intel Xeon).", "r²SCAN+U single point, 3 runs (spin-polarised): from 3 s (76 atoms, 3×3×3 k-mesh) to 6 s (152 atoms, 32 k-points) on one H100 GPU, summing to 13 s.", "r²SCAN+U single point (76 atoms, 54 k-points, spin-polarised): 60 s on 16 vCPUs (Intel Xeon).", "r²SCAN+U relaxation, 2 runs (spin-polarised, 6 steps): 5 s (76 atoms, 3×3×3 k-mesh) and 8 s (152 atoms, 8 k-points) on one H100 GPU.", "r²SCAN+U single point, 59 runs (light settings): from 15 s to 3.4 min (both of those: 76 atoms, 3×3×3 k-mesh, spin-polarised) on 16 vCPUs, summing to 34 min.", "r²SCAN+U single point with band energies (152 atoms, 32 k-points, bands at 35 k-points, spin-polarised): 6.2 min on 16 vCPUs (AMD EPYC).", "r²SCAN+U single point with band energies (152 atoms, 32 k-points, bands at 10 k-points, spin-polarised): 8 s on one H100 GPU.", "Together these used 11 vCPU-hours and 35 s of an H100."]}}